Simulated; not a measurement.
{"property": "hyperfine couplings of a paramagnetic defect, as ESR and ENDOR would see them", "host": "monoclinic ZrO₂", "formula": "ZrO2", "defect": "Si on a site of Zr next to Y on a site of Zr", "symbol": "Si_Zr–Y_Zr", "charge": 0, "spin_S": "1/2", "method": "Every coupling is calculated by DFT, and not measured, in the plane-wave PAW program VASP 6.6.1 (a patched build), with the tensors as in Szász, Hornos, Marsman and Gali (Phys. Rev. B 88, 075202). Each is under its method's name: the screened hybrid HSE06; DD-PBE0, an unscreened hybrid with a share of 1/ε∞ = 0.206 of exact exchange (with ε∞ from r²SCAN in our DFT code); the meta-GGA r²SCAN; or the GGA PBEsol. With less exact exchange a trapped carrier tends to spread further. The cell has 144 sites, on r²SCAN's lattice from our DFT code, with the Γ point alone, a cutoff of 400 eV and the PAW files O, Si_GW, Y_sv and Zr_sv_GW. The starting structure and the spin came from an earlier search over sites, shapes and spins, in r²SCAN and HSE06 in our DFT code. HSE06 relaxed it at that spin, aiming at forces under 0.05 eV/Å. Each method was then made self-consistent at that one structure and spin, from HSE06's orbitals. The contact term includes VASP's perturbative term for the core's polarisation at O, which VASP finds with a GGA's potential in every method. It leaves out the frozen core's polarisation at Si, Y and Zr. The calculation is scalar-relativistic, with no spin–orbit coupling, and so has no g shift and no orbital term. It has no vibrations either. Nuclear spins, moments and abundances are from EasySpin's table, after Stone (IAEA INDC(NDS)-0658 and 0650).", "lab_check": "For nuclei other than transition-metal guests' own, the method passed its check against 73 measured couplings of 45 centres: HSE06's median error in a coupling's size was 7%, with 65 within 30%. DD-PBE0's was 7%, r²SCAN's 10% and PBEsol's 19%. HSE06's median error in 16 measured quadrupole couplings' sizes was 8%, and 58 of 71 centres had the point group of their source's model. Signs weren't checked, and many of the measured values were read from abstracts or from others' tables. Another 8 measured centres have no finished calculation.", "known_error": "In tests in HSE06 on a few centres, the largest coupling of the atom with the most spin changed by up to 7% in a cell twice as large (5 centres, in SiC, AlN, Si₃N₄ and HfO₂), by up to 3% with a higher cutoff and finer grids (9 centres), and by under 1% when relaxed further (10). In the first two of those tests, weaker couplings changed by up to 11% and 6%. All of those were at the Γ point. For five more centres in smaller cells of InGaZnO₄, In₂O₃ and ZnO, three of them at a mean-value point, the higher cutoff and finer grids changed none by over 4%. In narrower gaps the spin reaches further, and the errors are larger: for Se⁺ in Si, in PBEsol, 512 sites on a mesh changed the nearest Si's coupling by about 20%, and a weaker one by over a factor of two. Each PAW file was tested on a few small radicals or free ions, against all-electron X2C in PySCF in the same functional, with the coupling's operator by our own code. Each isotope below has VASP's error in a for the worst test with s-like spin, and for the worst with pure p or d spin, whose a comes from polarisation alone, where there was such a test. Those errors are percentages of the all-electron HSE06 value, and a positive one lies on the side away from zero. With p or d spin, much of r²SCAN's and PBEsol's difference from HSE06 in a is this error in the core's treatment, so b and the atoms' spins compare the functionals more fairly. The field gradients weren't tested in that way. Quadrupole couplings of B, Zn, Ga, Ge and In may be somewhat off. Searching 61 defects again, with three times the random moves, found a lower state at 7 of their 183 stable charges (4%).", "definitions": "Couplings are for H = S·A·I, with the state's whole spin S, and include the sign of the isotope's magnetic moment. The isotropic part a is the contact term. The axial part b is half of the dipolar principal value of largest size, so an axial tensor has a + 2b along its axis and a − b across it. At g = 2, 28.0 MHz splits a line by 1 mT. Vzz is the electric field gradient's principal value of largest size, and η is |Vxx − Vyy|/|Vzz|. In the methods other than HSE06, b and Vzz are from the principal values whose axes lie nearest to HSE06's. An atom's spin is the net spin, in electrons, of all the space that is nearer to it than to any other atom, so a vacancy's is shared among its neighbours. The parts by angular momentum are those within its PAW sphere, which misses much of a diffuse orbital and can take in some of a neighbour's. Places are in Å from the defect's middle. They and the axes are in the Cartesian frame of the primitive cell below. A small v is a vacancy.", "notes": ["The search met a lower state, at this charge or another, in which the host had rearranged further or another defect had formed. That state wasn't taken as a start.", "A small a of Zr is rough, and wasn't used in finding the point group. The couplings were calculated with VASP's fine grid doubled. "], "structure_in_HSE06": {"in_words": "One Si lies 0.85 Å from a 7-fold site of Zr, with 4 O at 1.63 to 1.69 Å. One Y lies on a 7-fold site of Zr, with 7 O at 2.14 to 2.39 Å. Those two atoms are 3.97 Å apart.", "atoms_as_element_x_y_z_spin": ["Si 1.16 -1.55 -0.44 0.00", "Y -1.16 1.55 0.44 0.00", "O 0.28 -0.18 -0.37 0.01", "O 0.54 -2.57 0.68 0.00", "O 0.62 -2.02 -1.93 0.00", "O 2.75 -1.99 -0.77 0.00", "O 0.62 2.70 0.81 0.00", "O -0.39 0.83 2.41 0.01", "O -1.99 3.12 -1.01 0.00", "O -2.85 0.40 1.48 0.00", "O -2.33 0.47 -1.24 0.00", "O -2.40 3.17 1.69 0.00", "Zr -0.89 -0.59 -2.27 0.00", "O 2.87 -2.24 1.89 0.00", "O 2.91 0.71 -1.31 0.01", "Zr 2.08 -3.31 -2.69 0.00", "O 2.56 0.55 1.57 0.62", "O 4.58 0.87 2.32 0.35"]}, "spin_on_all_atoms_by_element": {"HSE06": {"O": 1.03, "Si": 0.0, "Y": 0.0, "Zr": -0.03}, "DD-PBE0": {"O": 1.03, "Si": 0.0, "Y": 0.0, "Zr": -0.03}, "r²SCAN": {"O": 1.03, "Si": 0.0, "Y": 0.0, "Zr": -0.03}, "PBEsol": {"O": 1.02, "Si": 0.0, "Y": 0.0, "Zr": -0.02}}, "isotopes": {"²⁹Si": {"I": "1/2", "γ/2π_MHz/T": -8.465, "natural_abundance_percent": 4.6832, "tests_on_radicals": {"with s-like spin": {"all_electron_a_in_HSE06_MHz": -416, "VASP's_error_percent": {"HSE06": 1, "r²SCAN": -5, "PBEsol": 2}}, "with pure p spin": {"all_electron_a_in_HSE06_MHz": -145, "VASP's_error_percent": {"HSE06": 3, "r²SCAN": -15, "PBEsol": 8}}, "VASP's_error_in_b_in_HSE06_percent": -1}}, "⁸⁹Y": {"I": "1/2", "γ/2π_MHz/T": -2.095, "natural_abundance_percent": 100.0, "tests_on_radicals": {"with pure d spin": "none", "with s-like spin": {"all_electron_a_in_HSE06_MHz": -782, "VASP's_error_percent": {"HSE06": 3, "r²SCAN": 4, "PBEsol": 3}}, "VASP's_error_in_b_in_HSE06_percent": 8}}, "¹⁷O": {"I": "5/2", "γ/2π_MHz/T": -5.774, "Q_barn": -0.0256, "natural_abundance_percent": 0.038, "tests_on_radicals": {"with s-like spin": {"all_electron_a_in_HSE06_MHz": -275, "VASP's_error_percent": {"HSE06": 3, "r²SCAN": 15, "PBEsol": 6}}, "with pure p spin": {"all_electron_a_in_HSE06_MHz": -58.8, "VASP's_error_percent": {"HSE06": 5, "r²SCAN": 69, "PBEsol": 19}}, "VASP's_error_in_b_in_HSE06_percent": 2}}, "⁹¹Zr": {"I": "5/2", "γ/2π_MHz/T": -3.975, "Q_barn": -0.176, "natural_abundance_percent": 11.22, "tests_on_radicals": {"with pure d spin": {"all_electron_a_in_HSE06_MHz": 241, "VASP's_error_percent": {"HSE06": 16, "r²SCAN": 58}}, "with s-like spin": {"all_electron_a_in_HSE06_MHz": -255, "VASP's_error_percent": {"HSE06": -12, "r²SCAN": -9, "PBEsol": -10}}, "VASP's_error_in_b_in_HSE06_percent": 0}}}, "about_the_shells": "No symmetry was imposed on the runs. The approximate point group has those of the crystal's operations that keep the nearby atoms within 0.07 Å (0.2 Å in a flexible network, if its bonds match), and the main spins and their couplings within 15%, in HSE06 or on a mesh if one was run. Spins and tensors are averaged over it, since the supercell and its k-point often have less symmetry than the defect. Where they split like nuclei by more than that, the group found is too low. A shell is the nuclei of one element that lie about as far from the defect's middle and whose principal values match within about 5% of the largest, by symmetry or by chance. Its values are their mean, and its place, neighbours and axis are those of one of them. Only the defect's own atoms, those with the most spin and the most strongly coupled are given, and none that lies nearly as close to the defect's image in the next cell. The values are for one frozen structure, whose spin can be gathered on fewer atoms than ESR finds. A real centre that hops or tunnels between like distortions shows their average, and one on another of the host's sites may differ.", "approximate_point_group": "C1", "shells": [{"nucleus": "²⁹Si", "count": 1, "role": "the defect's own", "place_Å": "1.16 -1.55 -0.44", "from_the_nearest_atom_with_the_most_spin_Å": 3.23, "neighbours": "4 O at 1.63 to 1.69 Å", "spin_on_each_atom": {"HSE06": -0.001, "DD-PBE0": -0.001, "r²SCAN": -0.001, "PBEsol": 0.0}, "isotropic_a_MHz": {"HSE06": 0.77, "DD-PBE0": 0.75, "r²SCAN": 0.8, "PBEsol": 0.42}, "axial_b_MHz": {"HSE06": -0.28, "DD-PBE0": -0.28, "r²SCAN": -0.25, "PBEsol": -0.25}, "principal_values_in_HSE06_MHz": [1.09, 1.03, 0.21], "axis_of_b_in_HSE06": "0.39 0.66 0.64"}, {"nucleus": "⁸⁹Y", "count": 1, "role": "the defect's own", "place_Å": "-1.16 1.55 0.44", "from_the_nearest_atom_with_the_most_spin_Å": 4.01, "neighbours": "7 O at 2.14 to 2.39 Å", "spin_on_each_atom": {"HSE06": 0.0, "DD-PBE0": 0.0, "r²SCAN": 0.0, "PBEsol": 0.0}, "isotropic_a_MHz": {"HSE06": 0.18, "DD-PBE0": 0.18, "r²SCAN": 0.25, "PBEsol": 0.25}, "axial_b_MHz": {"HSE06": -0.03, "DD-PBE0": -0.03, "r²SCAN": -0.03, "PBEsol": 0.02}, "principal_values_in_HSE06_MHz": [0.24, 0.18, 0.11]}, {"nucleus": "¹⁷O", "count": 1, "role": "the one with the most spin in HSE06", "place_Å": "2.56 0.55 1.57", "neighbours": "3 Zr at 2.12 to 2.27 Å and 1 O at 2.18 Å", "spin_on_each_atom": {"HSE06": 0.624, "DD-PBE0": 0.609, "r²SCAN": 0.582, "PBEsol": 0.514}, "spin_in_its_sphere_in_HSE06": {"s": 0.009, "p": 0.524}, "isotropic_a_MHz": {"HSE06": -38.5, "DD-PBE0": -34.2, "r²SCAN": -71.9, "PBEsol": -21.2}, "core's_part_of_a_in_HSE06_MHz": 85.1, "axial_b_MHz": {"HSE06": -98.4, "DD-PBE0": -96.2, "r²SCAN": -92.3, "PBEsol": -79.0}, "principal_values_in_HSE06_MHz": [-235, 60.1, 59.7], "axis_of_b_in_HSE06": "0.81 0.34 0.48", "quadrupole_coupling_eQVzz/h_MHz": {"HSE06": -10.1, "DD-PBE0": -9.8, "r²SCAN": -9.18, "PBEsol": -7.61}, "η_in_HSE06": 0.11}, {"nucleus": "¹⁷O", "count": 1, "place_Å": "4.58 0.87 2.32", "from_the_nearest_atom_with_the_most_spin_Å": 2.18, "neighbours": "3 Zr at 2.10 to 2.22 Å and 1 O at 2.18 Å", "spin_on_each_atom": {"HSE06": 0.354, "DD-PBE0": 0.358, "r²SCAN": 0.354, "PBEsol": 0.35}, "spin_in_its_sphere_in_HSE06": {"s": 0.01, "p": 0.303}, "isotropic_a_MHz": {"HSE06": -58.3, "DD-PBE0": -54.6, "r²SCAN": -72.4, "PBEsol": -40.6}, "core's_part_of_a_in_HSE06_MHz": 49.1, "axial_b_MHz": {"HSE06": -56.9, "DD-PBE0": -57.4, "r²SCAN": -56.6, "PBEsol": -53.6}, "principal_values_in_HSE06_MHz": [-172, -1.8, -0.95], "axis_of_b_in_HSE06": "0.95 -0.15 0.27", "quadrupole_coupling_eQVzz/h_MHz": {"HSE06": -6.22, "DD-PBE0": -6.27, "r²SCAN": -6.03, "PBEsol": -5.74}, "η_in_HSE06": 0.39}, {"nucleus": "⁹¹Zr", "count": 1, "place_Å": "6.38 2.04 2.63", "from_the_nearest_atom_with_the_most_spin_Å": 4.24, "neighbours": "7 O at 2.03 to 2.28 Å", "spin_on_each_atom": {"HSE06": 0.009, "DD-PBE0": 0.01, "r²SCAN": 0.009, "PBEsol": 0.011}, "spin_in_its_sphere_in_HSE06": {"s": 0.004, "p": 0.003, "d": 0.003, "f": 0.001}, "isotropic_a_MHz": {"HSE06": -26.6, "DD-PBE0": -26.7, "r²SCAN": -24.4, "PBEsol": -22.5}, "axial_b_MHz": {"HSE06": -5.84, "DD-PBE0": -6.02, "r²SCAN": -6.32, "PBEsol": -6.95}, "principal_values_in_HSE06_MHz": [-38.3, -20.9, -20.6], "axis_of_b_in_HSE06": "0.80 0.59 0.15", "quadrupole_coupling_eQVzz/h_MHz": {"HSE06": 25.2, "DD-PBE0": 25.3, "r²SCAN": 25.1, "PBEsol": 25.2}, "η_in_HSE06": 0.44}, {"nucleus": "⁹¹Zr", "count": 1, "place_Å": "3.92 1.62 0.34", "from_the_nearest_atom_with_the_most_spin_Å": 2.12, "neighbours": "7 O at 2.05 to 2.31 Å", "spin_on_each_atom": {"HSE06": -0.016, "DD-PBE0": -0.015, "r²SCAN": -0.014, "PBEsol": -0.01}, "spin_in_its_sphere_in_HSE06": {"s": -0.003, "d": -0.012}, "isotropic_a_MHz": {"HSE06": 23.0, "DD-PBE0": 19.6, "r²SCAN": 16.9, "PBEsol": 16.0}, "axial_b_MHz": {"HSE06": -1.06, "DD-PBE0": -1.12, "r²SCAN": -1.28, "PBEsol": -1.88}, "principal_values_in_HSE06_MHz": [24.7, 23.4, 20.9], "axis_of_b_in_HSE06": "0.90 0.41 0.17", "quadrupole_coupling_eQVzz/h_MHz": {"HSE06": -29.3, "DD-PBE0": -29.0, "r²SCAN": -28.5, "PBEsol": -27.2}, "η_in_HSE06": 0.53}, {"nucleus": "⁹¹Zr", "count": 1, "place_Å": "3.44 -0.70 3.14", "from_the_nearest_atom_with_the_most_spin_Å": 2.19, "neighbours": "7 O at 2.05 to 2.22 Å", "spin_on_each_atom": {"HSE06": -0.016, "DD-PBE0": -0.015, "r²SCAN": -0.015, "PBEsol": -0.011}, "spin_in_its_sphere_in_HSE06": {"s": -0.003, "p": -0.001, "d": -0.012}, "isotropic_a_MHz": {"HSE06": 14.4, "DD-PBE0": 13.9, "r²SCAN": 12.8, "PBEsol": 11.4}, "axial_b_MHz": {"HSE06": -0.89, "DD-PBE0": -0.89, "r²SCAN": -0.89, "PBEsol": -0.95}, "principal_values_in_HSE06_MHz": [15.8, 14.7, 12.6], "axis_of_b_in_HSE06": "0.63 -0.02 0.77", "quadrupole_coupling_eQVzz/h_MHz": {"HSE06": -29.6, "DD-PBE0": -29.7, "r²SCAN": -29.3, "PBEsol": -29.7}, "η_in_HSE06": 0.9}, {"nucleus": "⁹¹Zr", "count": 1, "place_Å": "1.26 2.03 2.69", "from_the_nearest_atom_with_the_most_spin_Å": 2.27, "neighbours": "7 O at 2.05 to 2.27 Å", "spin_on_each_atom": {"HSE06": -0.006, "DD-PBE0": -0.006, "r²SCAN": -0.006, "PBEsol": -0.005}, "spin_in_its_sphere_in_HSE06": {"s": -0.001, "p": -0.001, "d": -0.004}, "isotropic_a_MHz": {"HSE06": 6.18, "DD-PBE0": 5.81, "r²SCAN": 6.05, "PBEsol": 5.29}, "axial_b_MHz": {"HSE06": 0.43, "DD-PBE0": 0.39, "r²SCAN": 0.42, "PBEsol": 0.29}, "principal_values_in_HSE06_MHz": [7.04, 5.77, 5.73], "axis_of_b_in_HSE06": "-0.54 0.68 0.49", "quadrupole_coupling_eQVzz/h_MHz": {"HSE06": -27.4, "DD-PBE0": -27.2, "r²SCAN": -26.7, "PBEsol": -26.0}, "η_in_HSE06": 0.5}], "agreement_between_methods": {"about": "Each is against HSE06. The overlap is 1 − Σ|s − s′|/Σ(|s| + |s′|) over all atoms, and is 1 where their spins are the same. The counts and the mean are over the shells above that have a principal value of 5 MHz or more in HSE06, and the mean is of the changes' sizes, in the principal value whose axis lies nearest to that of HSE06's largest. DD-PBE0 has nearly HSE06's share of exact exchange in this host, so their agreement is little test.", "DD-PBE0": {"overlap_of_the_atoms'_spins": 0.99, "shells_with_the_same_sign_of_a": "6 of 6", "same_strongest_shell": true, "mean_change_in_the_largest_principal_value_percent": 5}, "r²SCAN": {"overlap_of_the_atoms'_spins": 0.96, "shells_with_the_same_sign_of_a": "6 of 6", "same_strongest_shell": true, "mean_change_in_the_largest_principal_value_percent": 9}, "PBEsol": {"overlap_of_the_atoms'_spins": 0.89, "shells_with_the_same_sign_of_a": "6 of 6", "same_strongest_shell": true, "mean_change_in_the_largest_principal_value_percent": 18}}, "host_crystal": {"space_group": "P2_1/c", "primitive_cell_Å": ["5.1534 0.0000 -0.0098", "0.0000 5.2249 0.0000", "-0.8617 0.0000 5.2606"], "supercell_matrix": [[-1, -2, -1], [1, -2, 1], [-2, 1, 1]], "nearest_image_Å": 12.5}, "run_times": ["a rough start in PBEsol or PBEsol+U, an HSE06 relaxation, and the couplings in HSE06 and then in the three other methods, in VASP (144 atoms): 8,795 s on 16 vCPUs (Intel Xeon)."]}